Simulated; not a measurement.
{"formula": "BaBi3", "space_group": "Pm-3m", "property": "surface energy and work function", "of": {"face": "(1 1 1)", "termination": "BaBi3, with BaBi3 at 2.95 Å beneath it as cut"}, "method": {"name": "r²SCAN+rVV10 on a slab", "program": "dft", "known_error": "In our r²SCAN tests, work functions were 0.2 eV too low on average and up to 0.7 (37 faces of 16 crystals), and five elements' mean surface energies within 21% of measurement; compounds' are untested."}, "notes": ["The surface stress is rough: in our test on one face of a metal, it went from 0.8 to 1.9 N/m with the mesh and the thickness.", "The cut breaks 13.3 Ba–Bi (3.61 Å) and 13.3 Bi–Bi (3.61 Å) bonds per nm², for the two new faces together.", "The slab is bare and stoichiometric. A learned potential (PET-OMat) chose its cut and starting positions, from which r²SCAN+rVV10 relaxed it. A reconstruction may have been missed, and no other thickness was tried.", "The values leave out spin–orbit coupling.", "The remaining notes are on the crystal's structure and ground state.", "A real form can lie above another if it is made at high pressure or temperature. DFT can also misrank two forms, as r²SCAN puts rutile above anatase, and hcp Co above bcc."], "caution": "Some of these results are doubtful; see the notes after them.", "structure": {"cell": {"a": 5.108}, "sites": [["Ba", "1a", 0, 0, 0], ["Bi", "3c", 0, 0.5, 0.5]], "relaxed_in": "r²SCAN+rVV10", "starting_structure": "a calculated one from the Materials Project", "slab": {"atoms": 20, "thickness_A": 14.7, "surface_cell": {"a": 7.22, "b": 7.22, "gamma": 60.0}}}, "values": {"surface_energy_J_per_m2": 0.52, "work_function_eV": 3.43, "tensile_surface_stress_averaged_over_directions_N_per_m": 0.0, "outer_atoms_move_out_from_slab_middle_A": {"Ba": -0.03, "Bi": -0.14}}, "ground_state": {"method": "r²SCAN+rVV10", "program": "dft", "energy_above_hull_meV_per_atom": 47, "magnetic_order": "none"}, "notes_on_the_results": {"notes": ["The final run, on a finer mesh than the relaxation's, leaves forces of up to 0.09 eV/Å, so the moves are rough.", "The remaining notes are on the crystal's structure and ground state.", "Another structure of this formula, one built by analogy with a form of BaSb₃, in space group C2/m, lies 27 meV per atom below the crystal."]}, "run_times": {"this_property": ["The learned potential PET-OMat, first guess at the structure, which DFT may not use (4 atoms): 7 s on 4 vCPUs (Intel Xeon).", "The learned potential PET-OMat, screening and relaxations of candidate slabs, 3 runs (at most 112 atoms): from 50 s (1 face) to 95 s (9 faces) on 16 vCPUs, summing to 3.4 min.", "r²SCAN+rVV10 relaxation in a fixed cell (20 atoms, 25 k-points, cell with vacuum, 9 steps): 42 s on 4 vCPUs (AMD EPYC 9R45).", "r²SCAN+rVV10 relaxation in a fixed cell, 3 runs (cell with vacuum): from 36 s (16 atoms, 40 k-points, 5 steps) to 1.8 min (24 atoms, 32 k-points, 5 steps) on 16 vCPUs (AMD EPYC), summing to 3.9 min.", "r²SCAN+rVV10 single point, 5 runs: from 27 s (8 atoms, 858 k-points) to 87 s (20 atoms, 64 k-points, cell with vacuum) on 4 vCPUs, summing to 4.9 min.", "r²SCAN+rVV10 single point, 3 runs (cell with vacuum): from 34 s (16 atoms, 88 k-points) to 1.7 min (24 atoms, 66 k-points) on 16 vCPUs (AMD EPYC), summing to 3.4 min.", "Together these used 3.2 vCPU-hours.", "These runs were for 4 cuts of its faces together."]}}